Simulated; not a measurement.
{"formula": "C11H11BrO2S", "space_group": "P-1", "property": "Bader charges", "method": {"name": "r²SCAN+rVV10, with Bader's analysis of the density", "program": "our DFT code", "known_error": "In our tests on over 100 crystals, our DFT code's and VASP's mean charges of an element differed by 0.01 e in the median, and by about 0.3 e at most, in perchlorates, where our DFT code's match a calculation with all the electrons."}, "notes": ["Sites are numbered by element in the order of the structure's list, and are given only where an element's atoms differ by 0.05 e or more.", "A Bader charge is not an oxidation state: in a salt it's usually smaller, and in an alloy it also counts how the atoms share the space.", "Our own script averages the atoms' charges, and gives any maximum of the density on a bond between two like atoms of a non-metal or metalloid to those atoms.", "The remaining notes are on the crystal's structure and ground state.", "In a crystal of molecules, the gap in r²SCAN+rVV10 was typically 35 to 45% narrower than by G₀W₀ in our tests."], "values": {"mean_charges_e": {"C": -0.07, "H": 0.09, "O": -1.38, "S": 2.65, "Br": -0.1}, "charges_of_unlike_sites_e": {"C1": -0.22, "C2": -0.02, "C3": -0.11, "C4": -0.21, "C5": -0.06, "C6": -0.01, "C7": -0.03, "C8": -0.02, "C9": -0.02, "C10": -0.01, "C11": -0.02, "H1": 0.08, "H2": 0.1, "H3": 0.06, "H4": 0.14, "H5": 0.14, "H6": 0.17, "H7": 0.04, "H8": 0.06, "H9": 0.02, "H10": 0.1, "H11": 0.04}, "mean_basin_volumes_Å3": {"C": 10.8, "H": 6.2, "O": 17.7, "S": 6.8, "Br": 40.1}}, "structure": {"cell": {"a": 4.835, "b": 9.675, "c": 12.587, "alpha": 105.65, "beta": 96.92, "gamma": 101.46}, "sites": [["C", "2i", -0.0021, 0.2062, 0.3047], ["C", "2i", -0.0084, 0.073, 0.2259], ["C", "2i", 0.0549, 0.2542, 0.6408], ["C", "2i", 0.0915, 0.1967, 0.5242], ["C", "2i", 0.0998, 0.7694, 0.2843], ["C", "2i", 0.1568, 0.3401, 0.2992], ["C", "2i", 0.152, 0.0737, 0.1417], ["C", "2i", 0.2814, 0.3416, 0.6038], ["C", "2i", 0.3117, 0.3388, 0.2133], ["C", "2i", 0.3154, 0.2063, 0.1346], ["C", "2i", 0.4952, 0.2085, 0.046], ["H", "2i", 0.1368, 0.0294, 0.7688], ["H", "2i", 0.1595, 0.4425, 0.3619], ["H", "2i", 0.1492, -0.0301, 0.0806], ["H", "2i", 0.1844, 0.1021, 0.4987], ["H", "2i", 0.2507, 0.4437, 0.589], ["H", "2i", 0.2801, 0.8628, 0.2983], ["H", "2i", 0.28, 0.7807, 0.9193], ["H", "2i", 0.435, 0.4419, 0.207], ["H", "2i", 0.4244, 0.1074, 0.9753], ["H", "2i", 0.5022, 0.3392, 0.6296], ["H", "2i", 0.5108, 0.6973, 0.9854], ["O", "2i", 0.2559, 0.6569, 0.5414], ["O", "2i", 0.3961, 0.9332, 0.6107], ["S", "2i", 0.1776, 0.796, 0.5812], ["Br", "2i", 0.0132, 0.639, 0.1347]], "relaxed_in": "r²SCAN+rVV10", "starting_structure": "a measured one from the Crystallography Open Database"}, "ground_state": {"method": "r²SCAN+rVV10", "program": "our DFT code", "energy_above_hull_meV_per_atom": 274, "magnetic_order": "none"}, "notes_on_the_results": {"notes": ["The remaining notes are on the crystal's structure and ground state.", "Its volume ends 5% smaller than in the measured structure from which it began. The calculation leaves out thermal and zero-point expansion."]}, "run_times": {"this_property": ["Our DFT code, r²SCAN+rVV10 single point with Bader charges (52 atoms, 96 k-points): 48 s on 16 vCPUs (Intel Xeon)."]}}